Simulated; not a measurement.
{"formula": "Ba4(HF2)(PF6)3F4", "space_group": "P-1", "property": "Bader charges", "method": {"name": "r²SCAN, with Bader's analysis of the density", "program": "our DFT code", "known_error": "In our tests on over 100 crystals, our DFT code's and VASP's mean charges of an element differed by 0.01 e in the median, and by about 0.3 e at most, in perchlorates, where our DFT code's match a calculation with all the electrons."}, "notes": ["A Bader charge is not an oxidation state: in a salt it's usually smaller, and in an alloy it also counts how the atoms share the space.", "Our own script averages the atoms' charges, and gives any maximum of the density on a bond between two like atoms of a non-metal or metalloid to those atoms.", "The remaining notes are on the crystal's structure and ground state.", "The gap of a halide in r²SCAN is typically 25 to 35% too narrow, by our tests."], "structure": {"cell": {"a": 4.713, "b": 9.039, "c": 11.57, "alpha": 67.67, "beta": 85.57, "gamma": 78.45}, "sites": [["Ba", "2i", 0.25, 0.1978, 0.2048], ["Ba", "2i", 0.4036, 0.4376, 0.7473], ["P", "1a", 0, 0, 0], ["P", "2i", 0.1606, 0.2193, 0.561], ["H", "1e", 0.5, 0.5, 0], ["F", "2i", 0.0176, 0.7202, 0.3336], ["F", "2i", 0.0414, 0.0515, 0.6186], ["F", "2i", 0.1116, 0.6973, 0.5313], ["F", "2i", 0.1211, 0.1685, 0.9561], ["F", "2i", 0.1368, 0.4776, 0.2216], ["F", "2i", 0.1985, 0.949, 0.8962], ["F", "2i", 0.261, 0.9124, 0.1007], ["F", "2i", 0.2887, 0.7145, 0.7677], ["F", "2i", 0.2865, 0.388, 0.5072], ["F", "2i", 0.343, 0.1616, 0.4578], ["F", "2i", 0.4093, 0.3999, 0.9863], ["F", "2i", 0.4352, 0.1379, 0.6569]], "relaxed_in": "r²SCAN", "starting_structure": "a calculated one from the Materials Project"}, "values": {"mean_charges_e": {"Ba": 1.76, "P": 4.0, "H": 0.74, "F": -0.82}, "mean_basin_volumes_Å3": {"Ba": 24.4, "P": 2.1, "H": 0.9, "F": 14.1}}, "ground_state": {"method": "r²SCAN", "program": "our DFT code", "energy_above_hull_meV_per_atom": 8, "magnetic_order": "none"}, "run_times": {"this_property": ["Our DFT code, r²SCAN single point with Bader charges (32 atoms, 96 k-points): 32 s on 16 vCPUs (AMD EPYC)."]}}